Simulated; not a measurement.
{"formula": "Hf2MnGa", "space_group": "P4/mmm", "property": "plasma frequency and Fermi velocity", "method": {"name": "r²SCAN", "program": "The DFT code and BoltzTraP2 26.3.1", "known_error": "In our tests on 28 metals, its plasma frequencies missed the measured ones by 13% in the median and were mostly too high, most of all in the magnets Fe and FeSn, at 1.7 and 2.6 times the measured."}, "notes": ["BoltzTraP2 interpolated the bands from 1738 irreducible k-points. The sums over the Fermi surface are at 300 K, without spin–orbit coupling. The plasma frequency is Drude's, unscreened. All electrons are taken to have one mean free path λ, which isn't calculated. Correlations that make electrons heavier are left out."], "structure": {"cell": {"a": 3.238, "c": 6.408}, "sites": [["Hf", "2g", 0, 0, 0.2343], ["Mn", "1c", 0.5, 0.5, 0], ["Ga", "1d", 0.5, 0.5, 0.5]], "relaxed_in": "r²SCAN", "starting_structure": "a calculated one from the Alexandria database"}, "values": {"plasma_frequency_eV": 2.81, "rms_fermi_velocity_1e5_m_per_s": 5.28, "resistivity_times_mean_free_path_1e-16_ohm_m2": 33.8, "lowest_plasma_frequency_eV": 2.72, "highest_plasma_frequency_eV": 2.97, "resistivity_times_mean_free_path_along_best_axis_1e-16_ohm_m2": 27.7, "resistivity_times_mean_free_path_along_worst_axis_1e-16_ohm_m2": 38.0}, "ground_state": {"method": "r²SCAN", "program": "dft", "energy_above_hull_meV_per_atom": 115, "magnetic_order": "none"}, "notes_on_the_results": {"notes": ["The plasma frequency is 2.72 eV in the ab plane and 2.97 along c, with a root mean square of 2.81. On their own k-mesh, these sums have 0.18 states per eV and atom at the Fermi level.", "The resistivity times λ is 38.0 × 10⁻¹⁶ Ω m² in the ab plane and 27.7 along c, with a harmonic mean of 33.8."]}, "run_times": {"this_property": ["r²SCAN single point with band energies, 6 runs (4 atoms, 648 k-points): from 10 s (bands at 108 k-points) to 18 s (bands at 664 k-points) on 4 vCPUs (AMD EPYC), summing to 81 s.", "r²SCAN single point with band energies (4 atoms, 648 k-points, bands at 1,738 k-points): 11 s on 16 vCPUs (AMD EPYC).", "BoltzTraP2, band interpolation and Boltzmann transport, 4 runs (4 atoms, 3 bands): from 4 s (108 irreducible k-points) to 22 s (1,738 irreducible k-points) on 4 vCPUs (AMD EPYC), summing to 38 s.", "Together these used 11 vCPU-minutes."]}}